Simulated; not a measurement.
{"formula": "AlAsS3", "space_group": "C2/m", "property": "lattice thermal conductivity", "of": {"temperature_K": 300}, "method": {"name": "harmonic phonons by finite displacements in r²SCAN+rVV10", "program": "Our DFT code for the forces and phonopy 4.13 for the interpolation, with our own scripts for the force constants and sums", "known_error": "In our tests of r²SCAN, 11 of 136 crystals with a measured structure had an imaginary mode, and in 7 crystals whose lowest mode was at 20i to 73i cm⁻¹, VASP's lay within 9 cm⁻¹ of it."}, "notes": ["Wavevectors q are in the reciprocal axes of the conventional cell.", "The remaining notes are on the crystal's structure and ground state.", "The gap in r²SCAN+rVV10 is typically 20 to 30% too narrow, by our tests."], "caution": "The crystal's structure or ground state is in some doubt; see the notes after the results.", "structure": {"cell": {"a": 13.34, "b": 3.404, "c": 11.91, "beta": 126.68}, "sites": [["Al", "4i", 0.2398, 0, 0.3827], ["As", "4i", 0.2907, 0, 0.8881], ["S", "4i", 0.1245, 0, 0.4722], ["S", "4i", 0.3471, 0, 0.2534], ["S", "4i", 0.397, 0, 0.7976]], "relaxed_in": "r²SCAN+rVV10", "starting_structure": "a calculated one from the Alexandria database"}, "values": {"conductivity_W_per_m_K": null}, "ground_state": {"method": "r²SCAN+rVV10", "program": "our DFT code", "energy_above_hull_meV_per_atom": 50, "magnetic_order": "none"}, "notes_on_the_results": {"notes": ["No conductivity was calculated, since the Boltzmann equation needs every phonon to be real.", "There are imaginary modes at 1 of the 6 wavevectors that were calculated. The lowest calculated mode is 23i cm⁻¹ at q = (0, 0, 1/2). It has 50% of its kinetic energy on S, 38% on As and 13% on Al, and moves the atoms mostly along b. So the crystal would probably distort at 0 K, unless zero-point motion prevents it. Heat can make such a structure stable, which harmonic phonons can't show. The interpolation between the waves goes down to 35i cm⁻¹, which may be its own error.", "The remaining notes are on the crystal's structure and ground state.", "The crystal's relaxation moved far from the starting structure."]}, "run_times": {"this_property": ["Our DFT code, r²SCAN+rVV10 single point (10 atoms, 160 k-points): 21 s on 4 vCPUs (AMD EPYC).", "Our DFT code, r²SCAN+rVV10 single point, 82 runs: from 8 s (10 atoms, 160 k-points) to 27 s (20 atoms, 80 k-points) on 16 vCPUs, summing to 23 min.", "Our DFT code, r²SCAN DFPT permittivity and Born charges with their ground state (10 atoms, 108 k-points, further k-points of its own for the field's response): 17 s on 16 vCPUs (AMD EPYC).", "phonopy, phonon spectrum and thermal properties from given force constants (10 atoms): 3 s on 4 vCPUs (AMD EPYC).", "phonopy, phonon density of states from given force constants (10 atoms): 2 s on 4 vCPUs (AMD EPYC).", "Together these used 6.3 vCPU-hours."]}}